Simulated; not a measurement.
{"material": "amorphous SiO₂/largely crystalline HfO₂ with an oxide layer of 50% Be and 50% P, at 3.6×10¹⁴ cations/cm²", "family": "thinner and thicker dipole layers between amorphous silica and largely crystalline hafnia", "design": {"dopant": "P", "codopant": "Be", "share": 50, "cations": 4}, "added_cations_1e14_per_cm2": {"Be": 1.81, "P": 1.81}, "method": "Learned potentials made this structure. NEP89 quenched the two films, and PET-MAD relaxed them, and then, with every mass set to 25 u, melted the middle of the stack at 5000 K, held it at 3200 K for 4.5 ps, cooled it to 1400 K in 9 ps and then to 100 K, and relaxed it. r²SCAN at 500 eV (PAW, Γ point, dipole correction) then relaxed it for up to 12 steps, towards 0.12 eV/Å. Atoms tagged 0 stayed where the potentials put them, and those tagged 2 moved as one body. The undoped stacks' and crystalline oxides' values were calculated beforehand in the DFT code, with the same PAW files. A threshold shift is the vacuum step of a blank, which is the same stack with a layer of HfO₂, less this stack's. In trials with P alone, at eight cations a cell, no chain of bonds joined the silica to the hafnia in 3 of 16 cells. The shift of such a cell is that of two separate faces with the oxide between them, and not of a bonded gate stack. The blank's layer has as many cations as this one. What HSE06 adds to the blank is taken from a blank with eight. No cell was tested for whether bonds still join the silica to the hafnia.", "check_against_measurements": "At this dose the method failed its check. With La, Al and Y, mean shifts from the blank were 0.165 V off, where predicting no shift gives 0.166, though the three came out in the measured order. From the stack with no layer, which wasn't the check's zero, they were 0.05 V off. The measured values were interpolated or scaled from other doses, and the other elements and quantities are unchecked at this one. No measured shift was compared for Be. No measured shift was compared for P.", "limits": "There is no silicon channel, gate metal or fixed charge, and the layer was put at the interface by hand. The potentials have no explicit long-range electrostatics. PET-MAD's energies favour large dipoles more than r²SCAN's do, so it probably exaggerates differences between layers. The slab's free faces can set its gap. The melt's height is fixed by an assumed volume for each oxide, which the added thickness mostly repeats.", "note": "This is one small glass. Its step scatters from glass to glass by 0.6 to 1.2 V, depending on the layer, so only the mean of many is a prediction. A state's shares are as the DFT code divides it among the atoms, and another division would give other shares.", "zero_of_the_shifts": "The blank only adds HfO₂ to HfO₂, which should shift nothing, yet its vacuum step lies 0.21 ± 0.05 V from that of the stack with no layer, for an unknown cause. So the zero of these shifts is unsure by about that much, and those from the blank were mostly more negative than the measured ones. This layer's mean shift is negative from the blank and positive from the stack with no layer, so the calculation doesn't show which way it moves a threshold.", "threshold_shift_of_all_cells_V": {"mean": -0.17, "standard_error": 0.089, "cells": 127, "mean_from_the_stack_with_no_layer": 0.041}, "r2SCAN": {"vacuum_step_hafnia_less_silica_eV": -0.748, "slab_gap_eV": 4.561, "highest_filled_state_shares": {"O": 0.95, "Si": 0.0, "Hf": 0.05, "P": 0.0, "Be": 0.0}, "lowest_empty_state_shares": {"O": 0.4, "Si": 0.0, "Hf": 0.6, "P": 0.0, "Be": 0.0}, "threshold_shift_V": -0.92, "largest_force_left_eV_per_angstrom": 0.116, "dopants": {"Be": {"effective_coordination_number": 2.96, "oxygen_bond_angstrom": 1.529, "share_of_its_oxygens_on_Si": 0.4, "share_of_its_oxygens_on_Hf": 0.2}, "P": {"effective_coordination_number": 3.96, "oxygen_bond_angstrom": 1.525, "share_of_its_oxygens_on_Si": 0.25, "share_of_its_oxygens_on_Hf": 0.5}}, "Si_O_Si_bridges": 44, "oxygens_on_one_Si": 8, "O_O_bonds": 0}, "structure_from_the_learned_potentials": {"cell_angstrom": [10.5, 10.5, 28.0], "elements": "O O O Si O O Si O O Si Si Si O O Si Si O Si O Si O Si Si Si O O Si O Si O O O Si Si O O Si O O Si O O Si O O O O O O O O O O Si O Si Si O O Si O O O O O O O O Si O O O O O O O Hf Hf Hf Hf Hf Hf O Hf O Hf O O O O Hf O Hf O O O Hf O O Hf O O O O O O Hf Hf O O O O Hf Hf O O O O O O O O O O Hf O O O O O Hf Hf Hf Hf O Hf O Hf O O O O O Hf P O Be O Be O O P O O O", "tags": "10010000100000111011110111110010001010000100001011110011000110000111010121122221211111121222112222112211111121212121211121222121221122221212122111111111111", "positions_angstrom": [[0.903, 0.442, 12.598], [1.394, 6.51, 7.574], [8.62, 4.161, 5.317], [9.435, 7.674, 12.28], [8.257, 10.079, 8.857], [5.277, 7.773, 5.789], [3.845, 8.242, 6.357], [9.301, 0.424, 6.755], [4.868, 8.193, 10.404], [4.896, 7.31, 9.068], [1.675, 0.043, 8.943], [8.517, 4.153, 8.445], [9.757, 8.275, 7.488], [2.667, 0.768, 7.906], [8.275, 9.783, 10.498], [5.835, 3.276, 11.541], [9.108, 4.576, 13.085], [6.628, 7.547, 6.643], [4.216, 5.828, 9.317], [2.393, 0.27, 11.968], [3.754, 2.949, 9.911], [8.389, 5.577, 14.127], [4.367, 3.67, 6.36], [3.844, 8.088, 11.696], [9.347, 0.358, 11.04], [0.199, 6.642, 12.114], [8.804, 3.862, 11.617], [9.387, 6.257, 15.27], [2.022, 5.938, 6.192], [6.277, 7.185, 8.21], [6.934, 9.961, 11.325], [3.202, 4.806, 6.225], [3.911, 0.792, 6.895], [8.727, 9.536, 7.406], [6.152, 2.389, 10.132], [3.847, 7.892, 7.961], [9.94, 1.221, 12.237], [3.892, 2.138, 5.937], [4.679, 3.568, 7.949], [0.535, 7.675, 8.295], [0.061, 2.708, 6.486], [9.971, 2.73, 11.618], [7.195, 4.681, 5.988], [7.486, 8.92, 6.575], [1.434, 8.998, 8.539], [0.747, 5.16, 5.475], [7.0, 5.592, 14.979], [3.81, 9.864, 6.114], [8.922, 8.305, 10.878], [7.34, 3.354, 12.028], [4.59, 7.396, 12.9], [4.988, 4.623, 11.301], [7.202, 4.192, 7.525], [10.064, 4.243, 6.137], [8.201, 6.876, 13.078], [1.301, 6.428, 10.904], [5.148, 2.332, 8.878], [7.341, 6.294, 5.926], [0.371, 0.977, 8.742], [3.7, 4.582, 10.257], [2.259, 0.312, 10.39], [2.702, 7.331, 5.602], [9.688, 4.899, 7.588], [8.979, 2.593, 8.562], [5.714, 4.137, 5.51], [0.334, 6.882, 9.684], [2.151, 5.008, 10.745], [8.6, 4.555, 10.091], [9.943, 1.676, 7.61], [2.473, 7.492, 11.109], [5.21, 1.019, 7.891], [3.317, 9.52, 12.282], [10.022, 0.874, 22.683], [2.273, 9.112, 16.743], [8.233, 6.501, 18.304], [1.272, 3.267, 20.667], [3.025, 4.684, 21.148], [1.272, 2.022, 22.255], [8.278, 7.266, 22.258], [9.915, 5.634, 17.258], [6.524, 4.685, 21.148], [8.292, 3.028, 18.547], [6.571, 2.039, 18.296], [8.376, 8.502, 18.347], [2.577, 6.79, 15.773], [3.198, 0.682, 16.532], [2.719, 7.207, 18.676], [8.284, 8.516, 20.675], [3.031, 2.13, 17.896], [1.274, 5.795, 20.868], [10.025, 9.93, 21.161], [1.276, 8.516, 20.675], [1.213, 3.188, 18.528], [1.368, 0.818, 15.701], [10.028, 8.562, 22.637], [3.024, 8.564, 22.631], [8.274, 2.019, 22.253], [3.022, 3.317, 22.623], [4.753, 10.179, 17.174], [6.665, 5.769, 17.094], [10.023, 3.315, 22.628], [4.773, 0.546, 20.864], [10.005, 9.607, 19.036], [10.076, 2.125, 18.226], [6.612, 9.308, 18.999], [4.995, 6.914, 17.608], [4.702, 8.75, 18.48], [3.229, 5.743, 17.46], [4.775, 5.799, 20.86], [4.11, 1.676, 14.977], [6.521, 3.316, 22.619], [8.297, 4.288, 16.99], [3.022, 9.932, 21.157], [8.086, 8.205, 14.926], [3.028, 6.122, 22.676], [6.497, 4.536, 18.996], [8.276, 0.542, 20.869], [4.853, 4.455, 16.991], [7.192, 7.856, 16.642], [3.086, 4.418, 19.05], [3.023, 0.876, 22.679], [5.366, 0.428, 13.186], [1.271, 0.544, 20.87], [4.771, 3.272, 20.664], [6.523, 9.933, 21.156], [10.063, 4.533, 19.049], [6.525, 6.122, 22.675], [3.927, 8.788, 15.006], [8.279, 3.267, 20.667], [8.276, 5.795, 20.864], [0.035, 10.274, 14.726], [4.953, 3.154, 18.527], [4.772, 2.022, 22.249], [4.777, 7.268, 22.254], [10.024, 6.12, 22.68], [10.025, 4.682, 21.152], [9.171, 9.511, 16.0], [1.275, 7.267, 22.259], [1.289, 4.684, 17.133], [6.526, 8.564, 22.628], [2.973, 9.828, 19.088], [4.775, 8.521, 20.672], [6.521, 0.876, 22.677], [1.313, 8.65, 18.594], [2.547, 8.275, 15.425], [10.474, 7.476, 17.657], [6.419, 9.918, 12.732], [5.135, 2.837, 12.978], [5.034, 8.303, 14.026], [1.44, 8.677, 14.47], [9.574, 8.824, 13.425], [4.47, 1.565, 13.508], [9.346, 1.095, 13.719], [3.15, 1.528, 12.67], [6.504, 8.91, 13.958]]}, "structure_after_r2SCAN": {"cell_angstrom": [10.5, 10.5, 28.0], "elements": "O O O Si O O Si O O Si Si Si O O Si Si O Si O Si O Si Si Si O O Si O Si O O O Si Si O O Si O O Si O O Si O O O O O O O O O O Si O Si Si O O Si O O O O O O O O Si O O O O O O O Hf Hf Hf Hf Hf Hf O Hf O Hf O O O O Hf O Hf O O O Hf O O Hf O O O O O O Hf Hf O O O O Hf Hf O O O O O O O O O O Hf O O O O O Hf Hf Hf Hf O Hf O Hf O O O O O Hf P O Be O Be O O P O O O", "tags": "10010000100000111011110111110010001010000100001011110011000110000111010121122221211111121222112222112211111121212121211121222121221122221212122111111111111", "positions_angstrom": [[1.052, 0.459, 12.564], [1.394, 6.51, 7.574], [8.62, 4.161, 5.317], [9.591, 7.704, 12.182], [8.257, 10.079, 8.857], [5.277, 7.773, 5.789], [3.845, 8.242, 6.357], [9.301, 0.424, 6.755], [4.95, 8.245, 10.354], [4.896, 7.31, 9.068], [1.675, 0.043, 8.943], [8.517, 4.153, 8.445], [9.757, 8.275, 7.488], [2.667, 0.768, 7.906], [8.38, 9.78, 10.474], [5.986, 3.251, 11.497], [9.287, 4.582, 12.926], [6.628, 7.547, 6.643], [4.241, 5.833, 9.33], [2.535, 0.287, 11.927], [3.816, 2.936, 9.932], [8.589, 5.584, 13.967], [4.367, 3.67, 6.36], [3.935, 8.093, 11.634], [9.481, 0.317, 11.026], [0.361, 6.682, 12.1], [8.928, 3.808, 11.528], [9.592, 6.286, 15.078], [2.022, 5.938, 6.192], [6.277, 7.185, 8.21], [7.053, 9.939, 11.305], [3.202, 4.806, 6.225], [3.911, 0.792, 6.895], [8.727, 9.536, 7.406], [6.219, 2.365, 10.079], [3.847, 7.892, 7.961], [10.081, 1.212, 12.196], [3.892, 2.138, 5.937], [4.679, 3.568, 7.949], [0.535, 7.675, 8.295], [0.061, 2.708, 6.486], [10.109, 2.694, 11.515], [7.195, 4.681, 5.988], [7.486, 8.92, 6.575], [1.434, 8.998, 8.539], [0.747, 5.16, 5.475], [7.212, 5.501, 14.797], [3.81, 9.864, 6.114], [9.064, 8.303, 10.772], [7.501, 3.231, 11.975], [4.681, 7.331, 12.793], [5.167, 4.61, 11.228], [7.202, 4.192, 7.525], [10.064, 4.243, 6.137], [8.355, 6.889, 12.942], [1.422, 6.426, 10.875], [5.148, 2.332, 8.878], [7.341, 6.294, 5.926], [0.371, 0.977, 8.742], [3.803, 4.571, 10.281], [2.326, 0.324, 10.358], [2.702, 7.331, 5.602], [9.688, 4.899, 7.588], [8.979, 2.593, 8.562], [5.714, 4.137, 5.51], [0.409, 6.836, 9.674], [2.27, 5.001, 10.799], [8.637, 4.569, 10.064], [9.943, 1.676, 7.61], [2.571, 7.524, 11.002], [5.21, 1.019, 7.891], [3.446, 9.527, 12.22], [10.414, 0.818, 22.414], [2.501, 9.043, 16.528], [8.608, 6.446, 18.042], [1.665, 3.212, 20.398], [3.418, 4.629, 20.88], [1.665, 1.966, 21.986], [8.671, 7.211, 21.989], [10.26, 5.567, 17.013], [6.917, 4.63, 20.879], [8.666, 2.96, 18.284], [6.938, 1.994, 18.034], [8.77, 8.461, 18.081], [2.838, 6.754, 15.506], [3.47, 0.527, 16.455], [3.082, 7.12, 18.412], [8.676, 8.46, 20.407], [3.398, 2.04, 17.754], [1.667, 5.739, 20.599], [10.418, 9.875, 20.892], [1.668, 8.461, 20.406], [1.587, 3.127, 18.268], [1.633, 0.776, 15.585], [10.421, 8.507, 22.369], [3.416, 8.509, 22.362], [8.666, 1.964, 21.984], [3.414, 3.261, 22.354], [5.126, 10.061, 16.867], [6.99, 5.688, 16.892], [10.415, 3.26, 22.36], [5.166, 0.491, 20.596], [10.398, 9.559, 18.784], [10.446, 2.066, 17.978], [6.996, 9.275, 18.746], [5.314, 6.835, 17.342], [5.116, 8.675, 18.209], [3.562, 5.671, 17.177], [5.168, 5.743, 20.591], [4.298, 1.674, 14.939], [6.914, 3.26, 22.35], [8.667, 4.224, 16.734], [3.414, 9.877, 20.888], [8.278, 8.207, 14.788], [3.421, 6.066, 22.408], [6.867, 4.481, 18.736], [8.668, 0.487, 20.6], [5.202, 4.383, 16.744], [7.443, 7.795, 16.479], [3.454, 4.376, 18.779], [3.416, 0.821, 22.41], [5.537, 0.444, 13.137], [1.664, 0.489, 20.601], [5.164, 3.217, 20.396], [6.916, 9.878, 20.888], [10.439, 4.478, 18.784], [6.918, 6.067, 22.407], [4.092, 8.825, 14.782], [8.672, 3.211, 20.398], [8.669, 5.74, 20.596], [0.25, 10.277, 14.663], [5.31, 3.085, 18.272], [5.165, 1.966, 21.98], [5.169, 7.213, 21.986], [10.417, 6.065, 22.412], [10.418, 4.626, 20.884], [9.4, 9.455, 15.938], [1.668, 7.212, 21.99], [1.642, 4.607, 16.858], [6.919, 8.509, 22.36], [3.356, 9.779, 18.778], [5.167, 8.465, 20.404], [6.914, 0.82, 22.408], [1.672, 8.543, 18.367], [2.745, 8.239, 15.196], [10.828, 7.404, 17.422], [6.553, 9.908, 12.701], [5.272, 2.852, 12.934], [5.206, 8.23, 13.892], [1.597, 8.644, 14.293], [9.725, 8.874, 13.302], [4.633, 1.568, 13.473], [9.516, 1.109, 13.693], [3.313, 1.522, 12.636], [6.649, 8.849, 13.853]]}, "run_times": ["melt and quench of 2 cells with the learned potential PET-MAD, 64 runs (155 atoms): 3,953 to 5,178 s each on 4 vCPUs (AMD EPYC).", "r²SCAN relaxation, 128 runs (155 atoms): 99 to 904 s each on 16 vCPUs (AMD EPYC, Intel Xeon).", "HSE06 single point, 3 runs (155 atoms): 358 to 512 s each on 16 vCPUs (AMD EPYC)."]}